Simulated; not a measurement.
{"formula": "Na4U3ZrN8", "space_group": "R-3m", "property": "band gap", "method": {"name": "HSE06, without phonons or spin–orbit coupling", "program": "dft", "known_error": "We have no test on such magnets, and in our tests on four magnetic dioxides of actinides HSE06 missed the measured gap by 0.3 eV on average."}, "notes": ["Spin–orbit coupling, which is left out, splits the 5f bands of uranium, and may change this gap markedly.", "HSE06 with spin–orbit coupling isn't set up here for magnets.", "The remaining notes are on the crystal's structure and ground state.", "A partly filled 5f shell has several states in r²SCAN, and a calculation can end in one that is up to 0.1 eV per atom above the lowest, with another gap and another ranking of the magnetic orders. In our tests against measurement, r²SCAN bound U₂N₃ too strongly, by 0.12 to 0.15 eV per atom, though it had UN's formation energy right.", "The ground state's moments on uranium are the spins alone, without the orbital moments that spin–orbit coupling brings. The real moments on uranium, and their order, may be quite different, or they may vanish.", "r²SCAN puts the filled 5f levels of uranium too high and the empty ones too low, so the real gap may be much wider than r²SCAN's.", "The ground state's two gaps alone don't show whether spin–orbit coupling has inverted the bands.", "r²SCAN can choose the wrong magnetic order, or give one to a crystal that really has none."], "caution": "The crystal's structure or ground state is in some doubt; see the notes after the results.", "structure": {"cell": {"a": 6.886, "c": 16.895}, "sites": [["Na", "3a", 0, 0, 0], ["Na", "9e", 0.5, 0, 0], ["U", "9d", 0.5, 0, 0.5], ["Zr", "3b", 0, 0, 0.5], ["N", "6c", 0, 0, 0.2291], ["N", "18h", 0.1649, 0.8351, 0.1049]], "relaxed_in": "r²SCAN", "starting_structure": "a calculated one from the Alexandria database"}, "values": {"band_gap_eV": 2.49, "gap_type": null, "least_direct_gap_eV": null, "band_gap_with_spin_orbit_eV": null}, "ground_state": {"method": "r²SCAN", "program": "dft", "energy_above_hull_meV_per_atom": 6, "band_gap_eV": 0.56, "band_gap_with_spin_orbit_eV": 0.36, "magnetic_order": "antiferromagnetic"}, "notes_on_the_results": {"notes": ["Whether the gap is direct is left open, since the calculated cell, of 32 atoms, is nearly 8 copies of a smaller one, whose bands it folds together.", "The remaining notes are on the crystal's structure and ground state.", "In its magnetic order, a distortion strains the crystal by up to 0.3% and shifts atoms by up to 0.05 Å, which is averaged out in the structure that is given."]}, "run_times": {"this_property": ["HSE06 single point with band energies, 2 runs (32 atoms, 18 k-points, bands at 4 k-points, spin-polarised): 10 to 15 min each on 16 vCPUs (Intel Xeon).", "PBEsol+U single point, 2 runs (32 atoms, 9 k-points, spin-polarised): 49 to 53 s each on 4 vCPUs (Intel Xeon).", "PBEsol+U search for the lowest filling of the orbitals (32 atoms, 9 k-points, spin-polarised, light settings): 3.1 min on 4 vCPUs (Intel Xeon).", "Together these used 6.9 vCPU-hours."]}}